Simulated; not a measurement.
{"title": "Ru dissolved in C49 TiSi₂", "series": ["Guests in C49 TiSi₂, between the sites", "Guests in C49 TiSi₂, on the Si site", "Guests in C49 TiSi₂, on the Ti site", "Ru in silicides, between the sites", "Ru in silicides, on a metal's site", "Ru in silicides, on a non-metal's site"], "method": "Plane-wave PAW DFT in our DFT code, in a neutral periodic cell of the ideal crystal, of fixed size, at 0 K, with no zero-point energy or spin–orbit coupling. The learned potential PET-OMat-S 1.0 proposed starting structures, and gives none of the values. r²SCAN relaxed them with quicker settings: a 2×2×2 k-mesh, a smearing of 0.2 eV, coarser grids, larger cores for a host's late metals, and plane waves that fade out around 390 eV. r²SCAN's energies are single points at those structures, on a 5×5×5 mesh (interpolated from a coarser one) with that cutoff at 450 eV and a search for lower electronic and magnetic states, and are extrapolated from a smearing of 0.1 eV to none. PBEsol, RPBE and optB86b-vdW gave single points on the coarse mesh, with spin only where r²SCAN has moments and with those structures stretched to each one's own lattice, and take r²SCAN's correction for the mesh.", "definitions": "A solution energy is that of putting one guest atom in the crystal, and is positive where that costs energy. The guest comes from hexagonal close-packed Ru. A removed host atom goes to a reservoir at either of two limits. Each is where the host meets that pure element (hexagonal close-packed Ti; diamond-cubic Si) or, if that comes first, where the other element's vacancies cost nothing. Each method has its own limits, which are named as in r²SCAN. These are outer bounds, which ignore antisites, the host's other compounds and any that the guest would form. A relaxation volume is by how much the defect would swell the crystal at a fixed shape (which the bulk modulus also assumes), from the cell's pressure. The strain energy is roughly what that swelling would take off the solution energy, and hasn't been taken off. A route's highest saddle includes the making of any vacancy, and so is its activation energy in equilibrium, along its easiest direction. Routes and sites that aren't listed aren't compared, and may be lower.", "known_errors": "These solution energies haven't been checked against measurements. Interstitials' barriers in compounds haven't been checked against measurements. In compounds, activation energies were on average 51% off the measured ones, and 9 of 10 were too high. That misses our mark for the values. In tests, a final mesh 1.6 times as dense moved 9 solution energies by 0.03 eV on average (0.9% of their size, and 0.06 eV at most). Cells of twice the size moved 15 solution energies by 0.05 eV on average (1.4% of their size, and 0.19 eV at most). VASP in our DFT code's place moved 9 solution energies by 0.01 eV on average (0.3% of their size, and 0.03 eV at most).", "doubts": ["Some of these results are doubtful; see the notes after them."], "host": {"name": "C49 TiSi₂", "structure": "ZrSi₂ type (C49)", "space_group": "Cmcm (63)", "r²SCAN lattice constants, Å": [3.527, 13.514, 3.565], "r²SCAN bulk modulus, GPa": 139, "supercell": "120 sites, at least 13.2 Å from their images", "formation energy, eV per atom": {"r²SCAN": -0.55, "PBEsol": -0.67, "RPBE": -0.52, "optB86b-vdW": -0.57}, "r²SCAN mean Bader charges, e": {"Ti": 1.25, "Si": -0.62}, "r²SCAN chemical potentials, in eV from the pure elements'": {"Ti-rich (where Si vacancies cost nothing)": {"Ti": -0.25, "Si": -0.71}, "Si-rich": {"Ti": -1.66, "Si": 0.0}}}, "sites": {"on the Ti site": {"solution energy, eV": {"against pure Ti": {"r²SCAN": 2.01, "PBEsol": 2.05, "RPBE": 1.8, "optB86b-vdW": 2.0}, "Ti-rich (where Si vacancies cost nothing)": {"r²SCAN": 1.76, "PBEsol": 2.05, "RPBE": 1.61, "optB86b-vdW": 2.0}, "Si-rich": {"r²SCAN": 0.35, "PBEsol": 0.03, "RPBE": 0.24, "optB86b-vdW": 0.31}}, "agreement": "r²SCAN, PBEsol, RPBE and optB86b-vdW put its value against pure Ti from 1.80 to 2.05 eV, a spread of 12% of r²SCAN's value.", "in r²SCAN": {"guest's nearest atoms' distances, Å": {"Si": [2.45, 2.45, 2.45, 2.46, 2.6, 2.61, 2.62, 2.62, 3.1, 3.1]}, "guest's Bader charge, e": -0.8, "guest's Bader volume, Å³": 17.0, "guest's moment, μB": 0.0, "relaxation volume, Å³": -0.1, "those distances in the perfect crystal, Å": {"Si": [2.58, 2.58, 2.58, 2.58, 2.66, 2.66, 2.66, 2.66, 2.81, 2.81], "Ti": [3.31, 3.31]}, "guest's distance from the site, Å": 0.37, "largest move of a host atom, Å": 0.08, "strain energy of the fixed cell, eV": 0.0, "atoms around the guest (x y z from it, Å)": "Si 1.79 -1.67 -0.01; Si 0.00 -1.66 1.80; Si -1.80 -1.67 -0.01; Si 0.00 -1.65 -1.82; Si 1.70 0.94 1.73; Si -1.71 0.94 1.73; Si 1.70 0.94 -1.75; Si -1.70 0.94 -1.75; Si 1.75 2.56 -0.01; Si -1.75 2.56 -0.01"}}, "on the Si site": {"solution energy, eV": {"against pure Si": {"r²SCAN": -0.02, "PBEsol": 0.21, "RPBE": -0.07, "optB86b-vdW": 0.1}, "Ti-rich (where Si vacancies cost nothing)": {"r²SCAN": -0.73, "PBEsol": -0.8, "RPBE": -0.76, "optB86b-vdW": -0.75}, "Si-rich": {"r²SCAN": -0.02, "PBEsol": 0.21, "RPBE": -0.07, "optB86b-vdW": 0.1}}, "agreement": "r²SCAN, PBEsol, RPBE and optB86b-vdW put its value against pure Si from -0.07 to 0.21 eV, and differ on its sign.", "in r²SCAN": {"guest's nearest atoms' distances, Å": {"Si": [2.47, 2.47, 2.47, 2.47, 2.56, 2.56], "Ti": [2.59, 2.59, 2.95, 2.95]}, "guest's Bader charge, e": -1.0, "guest's Bader volume, Å³": 17.1, "guest's moment, μB": 0.0, "relaxation volume, Å³": 2.6, "those distances in the perfect crystal, Å": {"Si": [2.51, 2.51, 2.51, 2.51, 3.13, 3.13, 3.15, 3.15], "Ti": [2.66, 2.66, 2.66, 2.66]}, "guest's distance from the site, Å": 0.35, "largest move of a host atom, Å": 0.31, "strain energy of the fixed cell, eV": 0.0, "atoms around the guest (x y z from it, Å)": "Si 1.71 0.35 -1.74; Si -1.71 0.35 -1.74; Si 1.71 0.35 1.74; Si -1.71 0.35 1.74; Si -1.65 -1.96 0.00; Si 1.65 -1.96 0.00; Ti 0.00 -1.68 -1.97; Ti 0.00 -1.68 1.97; Ti -1.79 2.34 0.00; Ti 1.79 2.34 0.00; Si 0.00 2.81 1.77; Si 0.00 2.81 -1.77", "each Wyckoff site's energy over the lowest, with the quicker settings, eV": [["4c", 0.76], ["4c", 0.0]]}}, "added, as an interstitial": {"solution energy, eV": {"r²SCAN": 0.79, "PBEsol": 1.16, "RPBE": 0.74, "optB86b-vdW": 1.0}, "agreement": "r²SCAN, PBEsol, RPBE and optB86b-vdW put it from 0.74 to 1.16 eV, a spread of 53% of r²SCAN's value.", "in r²SCAN": {"form": "The guest lies off the sites, 1.87 Å from the nearest.", "guest's nearest atoms' distances, Å": {"Si": [2.2, 2.22, 2.22, 2.23, 2.23], "Ti": [2.79]}, "guest's Bader charge, e": -2.79, "guest's Bader volume, Å³": 20.6, "guest's moment, μB": 0.0, "relaxation volume, Å³": 25.2, "atoms around the guest (x y z from it, Å)": "Si 0.00 2.20 0.00; Si 2.08 -0.78 0.00; Si -2.08 -0.78 0.00; Si 0.00 -0.81 -2.08; Si 0.00 -0.81 2.08; Ti 0.00 -2.79 0.00; Ti 1.79 1.27 -1.83; Ti -1.79 1.27 -1.83; Ti 1.79 1.27 1.83; Ti -1.79 1.27 1.84", "strain energy of the fixed cell, eV": 0.16}}}, "compared": {"Ti-rich (where Si vacancies cost nothing)": {"lowest of these sites": {"r²SCAN": "Si site", "PBEsol": "Si site", "RPBE": "Si site", "optB86b-vdW": "Si site"}, "each route's highest saddle over the guest on its lowest site, eV": {"as an interstitial": {"r²SCAN": 4.86, "PBEsol": 5.19, "RPBE": 4.62, "optB86b-vdW": 4.94}, "by Ti vacancies": {"r²SCAN": 9.41, "PBEsol": 10.14, "RPBE": 8.69, "optB86b-vdW": 9.6}}, "lowest of these routes": {"r²SCAN": "as an interstitial", "PBEsol": "as an interstitial", "RPBE": "as an interstitial", "optB86b-vdW": "as an interstitial"}}, "Si-rich": {"lowest of these sites": {"r²SCAN": "Si site", "PBEsol": "Ti site", "RPBE": "Si site", "optB86b-vdW": "Si site"}, "each route's highest saddle over the guest on its lowest site, eV": {"as an interstitial": {"r²SCAN": 4.15, "PBEsol": 4.37, "RPBE": 3.93, "optB86b-vdW": 4.09}, "by Ti vacancies": {"r²SCAN": 5.89, "PBEsol": 5.29, "RPBE": 5.24, "optB86b-vdW": 5.36}}, "lowest of these routes": {"r²SCAN": "as an interstitial", "PBEsol": "as an interstitial", "RPBE": "as an interstitial", "optB86b-vdW": "as an interstitial"}}}, "notes_on_the_results": {"doubts": ["The route by Ti vacancies has doubts, which its own record lists."]}, "run_times": ["r²SCAN relaxation of the perfect supercell, in our DFT code (120 atoms): 64 s on 16 vCPUs (AMD EPYC).", "r²SCAN single points at the full cutoff, on the fine mesh with a search for lower electronic states, and on the coarse mesh, in our DFT code, 8 runs (120 to 121 atoms): 28 to 39 s each on one H100.", "single points in PBEsol, RPBE, optB86b-vdW, in our DFT code, 4 runs (120 to 121 atoms): 9 to 26 s each on one H100.", "relaxations of a reference crystal or molecule in each functional, in our DFT code, 8 runs (2 to 8 atoms): 6 to 66 s each on 8 vCPUs (AMD EPYC).", "a search for single sites' forms with the learned potential PET-OMat-S 1.0, which only proposes structures, 2 runs (120 atoms): 65 to 73 s each on 4 vCPUs (Intel Xeon).", "r²SCAN relaxations of one site, in our DFT code, 2 runs (120 atoms): 167 to 637 s each on 8 vCPUs (AMD EPYC 9755).", "a search for forms and paths with the learned potential PET-OMat-S 1.0, which only proposes structures (121 atoms): 1,549 s on 8 vCPUs (AMD EPYC).", "a stretch of the search for the lowest path, which is many r²SCAN relaxations and elastic bands, in our DFT code, 2 runs (121 atoms): 510 to 567 s each on one H100.", "a search for forms and paths with the learned potential PET-MAD-S 1.6, which only proposes structures (121 atoms): 6,923 s on 8 vCPUs (AMD EPYC)."]}